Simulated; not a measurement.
{"formula": "MgTi2MnIr2Ga2", "space_group": "P-4m2", "property": "magnetocrystalline anisotropy and orbital moments", "method": {"name": "r²SCAN with spin–orbit coupling, in the projected form, by second variation, summed by tetrahedra", "program": "dft", "known_error": "On 20 ferromagnetic metals in our tests, given their measured structures and orders, it had the measured easy direction for 16 and the anisotropy constant within a factor of two for 10, but another order can reverse its sign. r²SCAN has no unique form for spins that can tilt. On 60 random magnets with small cells, in the DFT code but with smearing, older PAW data and coarser k-meshes, the spin–orbit part in its multicollinear form, which we trust less, differed from the projected form's by a median of 21%, and had the other sign for 6. In the projected form, second variation came within 10% of self-consistent runs for 56 of the 58 of those that had both."}, "notes": ["The anisotropy is for 0 K, and includes the dipolar energy. We haven't tested the orbital moments against measurements.", "The remaining notes are on the crystal's structure and ground state.", "r²SCAN can give a metal moments that are too large, or that the real one lacks, and can choose the wrong order."], "caution": "Some of these results are doubtful; see the notes after them.", "structure": {"cell": {"a": 4.417, "c": 6.033}, "sites": [["Mg", "1a", 0, 0, 0], ["Ti", "2g", 0, 0.5, 0.2566], ["Mn", "1c", 0.5, 0.5, 0.5], ["Ir", "1b", 0.5, 0.5, 0], ["Ir", "1d", 0, 0, 0.5], ["Ga", "2g", 0, 0.5, 0.7451]], "relaxed_in": "r²SCAN", "starting_structure": "a calculated one from the Open Quantum Materials Database"}, "values": {"anisotropy_constant_MJ_per_m3": -0.12, "anisotropy_energy_meV_per_magnetic_atom": -0.086, "easy_plane_at_right_angles_to": "c", "direction_is_clear_of_the_k_point_error": true, "orbital_moments_μB": {"spins along c": {"Mn": 0.032}, "spins along a": {"Mn": 0.03}}}, "ground_state": {"method": "r²SCAN", "program": "dft", "energy_above_hull_meV_per_atom": 35, "magnetic_order": "antiferromagnetic"}, "notes_on_the_results": {"notes": ["In the calculated order, spins are opposed in all of the Mn–Mn pairs at 4.42 Å and in all at 6.03 Å. The real crystal's pattern can be another.", "Spin–orbit coupling is added to the collinear state by second variation. In r²SCAN the spin moments within atomic spheres are Mn ±3.82 μB.", "The spins lie in the plane at right angles to c. Along c they cost 0.086 meV per magnetic atom more, so K = −0.117 MJ/m³, to within about 0.035 from the k-points and how they are summed.", "In meV per magnetic atom, the energy along a less that along c is made of −0.047 from spin–orbit coupling in second variation with smearing, −0.052 from removing the smearing and +0.013 from the dipolar fields between the atoms (without a sample's shape). Half the change in each element's spin–orbit energy is Mg +0.000, Ti +0.056, Mn +0.180, Ir −0.290, Ga −0.027. That splits what two elements cause together equally between them, and would add up to the first part if second order were exact. The shares leave out what removing the smearing adds, so they are at best a rough guide to which element causes the anisotropy.", "Orbital moments are means over a site's atoms, projected on orthogonalised (Löwdin) atomic orbitals, in second variation, and positive where parallel to the atom's spin.", "The elements' parts nearly cancel, so second variation may be far off a self-consistent result.", "The dipolar part is summed over the spin density of the run without spin–orbit coupling. It leaves out each atom's field on itself, taking an atom to be all the points that lie nearest to it. With touching spheres as the atoms, it would be +0.015 meV per magnetic atom, in place of +0.013.", "In its projected form, r²SCAN sees the spin density only along the direction that is being tested, so a tilt of the spins away from that direction has no exchange field.", "By the DFT code's own check, second variation's spin–orbit part may be off even in sign, through terms of higher order in the coupling or too coarse a k-mesh.", "The finest k-mesh has 1,728 points. The directions' energies are summed on it by tetrahedra, which have no smearing but converge more slowly with the k-mesh. The density, the spin and orbital moments and the elements' shares have a Gaussian smearing of 0.1 eV. The PAW data and the cutoff, of 627 eV, are the defaults of the DFT code."]}, "run_times": {"this_property": ["r²SCAN single point (16 atoms, 6×6×6 k-mesh, spin-polarised): 66 s on 8 vCPUs (Intel Xeon).", "NumPy and SciPy, dipolar sum over the spin density: 12 s on 8 vCPUs (Intel Xeon).", "r²SCAN single point with force-theorem magnetic anisotropy, continued from the converged state (16 atoms, 6×6×6 k-mesh, 12×12×12 k-mesh for the non-self-consistent bands, spin-polarised): 10 min on 8 vCPUs (Intel Xeon).", "Together these used 91 vCPU-minutes."]}}